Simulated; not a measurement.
{"formula": "Pb2IrF8", "space_group": "C2/m", "property": "band gap", "method": {"name": "HSE06, without phonons or spin–orbit coupling", "program": "The DFT code (and the DFT code for the ground state's spin–orbit coupling)", "known_error": "In our one test on a magnet of a 4d or 5d metal HSE06's gap was about 2 eV wider than the measured one, and in 44 magnetic insulators of 3d metals it missed by 0.7 eV on average."}, "notes": ["Spin–orbit coupling, which is left out, may change this gap.", "HSE06 with spin–orbit coupling isn't set up here for magnets.", "An atomic sphere holds only a third to three quarters of a 4d or 5d ion's spin.", "Coordinates of k are in the reciprocal axes of the conventional cell.", "The remaining notes are on the crystal's structure and ground state.", "The ground state's two gaps alone don't show whether spin–orbit coupling has inverted the bands.", "The magnetic orders were compared without spin–orbit coupling, which is strong on Ir, and can change which is lowest.", "r²SCAN can choose the wrong magnetic order, or give one to a crystal that really has none."], "caution": "The crystal's structure or ground state is in some doubt; see the notes after the results.", "structure": {"cell": {"a": 10.451, "b": 7.632, "c": 4.764, "beta": 109.14}, "sites": [["Pb", "4i", 0.3436, 0, 0.6529], ["Ir", "2a", 0, 0, 0], ["F", "4i", 0.1176, 0, 0.766], ["F", "4i", 0.4183, 0, 0.1888], ["F", "8j", 0.12, 0.1788, 0.2489]], "relaxed_in": "r²SCAN", "starting_structure": "a guess, made by putting other elements into another crystal's structure, and relaxing or resizing it with learned potentials"}, "values": {"band_gap_eV": 1.97, "gap_type": "direct", "valence_top_at": "zone-boundary point k = (0, 0, 0.5)", "conduction_bottom_at": "zone-boundary point k = (0, 0, 0.5)", "least_direct_gap_eV": 1.97, "band_gap_with_spin_orbit_eV": null, "sizes_of_the_largest_moments_within_atomic_spheres_μB": {"Ir": 0.53}}, "ground_state": {"method": "r²SCAN", "program": "The DFT code, and the DFT code for spin–orbit coupling, in r²SCAN's locally collinear form", "energy_above_hull_meV_per_atom": 3, "band_gap_eV": 0.42, "band_gap_with_spin_orbit_eV": 0.71, "magnetic_order": "ferromagnetic", "kind_of_order_is_decided_in_this_method": false}, "notes_on_the_results": {"notes": ["Both edges belong to the minority spin.", "The remaining notes are on the crystal's structure and ground state.", "Learned potentials relaxed some other structures of this formula and put them higher, and DFT didn't calculate them, so one may still be lower.", "The magnetic order is undecided, since the lowest states are too close to rank with confidence.", "Spin–orbit coupling takes the ground state's largest spin moment from 0.50 to 0.03 μB.", "The two runs' gaps are 0.71 eV with the coupling and 0.44 eV without it. The gap with the coupling is given as it stands, so its difference from the ground state's own gap includes the change of PAW data. The spins' common axis was held where it started, and another may be lower in energy.", "With spin–orbit coupling, Ir's spin density can point many ways within each atom, and r²SCAN has no unique form for that. The run with it takes the locally collinear form, which follows the spin's direction at each point. The gap and Ir's spin can depend strongly on that choice, and on the code. The projected form, which is the DFT code's default and takes only the spin along one axis, tends to give narrower gaps, and the multicollinear form wider ones. None is known to be the most accurate."]}, "run_times": {"this_property": ["HSE06 single point with band energies (11 atoms, 36 k-points, bands at 6 k-points, spin-polarised): 33 s on 16 vCPUs (AMD EPYC)."]}}